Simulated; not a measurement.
{"formula": "Mg2Ga5", "space_group": "I4/mmm", "property": "Seebeck coefficient against doping and temperature", "of": {"carriers": "holes"}, "method": {"name": "Boltzmann equation at a constant relaxation time, on HSE06's bands with spin–orbit coupling, as our own script fitted them to its levels and r²SCAN's", "program": "The DFT code and BoltzTraP2 26.3.1", "known_error": "In our tests on five undoped semimetals at 300 K, it had the wrong sign in two, and missed the measured coefficients by 8 to 79 μV/K, while it gave another, Fe₂VAl, a false gap of about 1 eV. In later tests with the DFT code on ScAs and WSi₂, whose bands overlap by over 1 eV, it had the right signs, and missed their small coefficients by up to 7 μV/K. Our only test on a doped crystal whose bands overlap by over 0.1 eV in r²SCAN was Cu₃SbSe₄, which is really a semiconductor, and there it missed measured coefficients by up to 370 μV/K."}, "notes": ["Each mass is that of one parabolic band with as many holes and the same conductivity or Seebeck coefficient. Those are of the holes alone, and count the undoped crystal's own among them.", "The values without an axis are for grains of all orientations side by side.", "While one sign of carrier conducts, the coefficient depends on how the relaxation time changes with energy, and not on its length. The second set of values has scattering in proportion to the density of states, which in doped crystals missed measurements by more, nearly always falling short, and sometimes had the wrong sign. Among undoped semimetals it had the measured sign in CoSi, NbP, NbAs, TaAs and ScAs, but on r²SCAN's bands not in Fe₂VAl.", "Doping only moves the Fermi level in the static crystal's bands, which is crude at 10²¹ per cm³. Phonon drag and polarons are left out, and whether the crystal can be so doped or so heated isn't calculated."], "caution": "Some of these results are doubtful; see the notes after them.", "values": {"seebeck_coefficient_microvolt_per_K": null}, "structure": {"cell": {"a": 8.568, "c": 7.067}, "sites": [["Mg", "8h", 0.2008, 0.2008, 0], ["Ga", "4e", 0, 0, 0.2055], ["Ga", "16n", 0, 0.2985, 0.3181]], "relaxed_in": "r²SCAN", "starting_structure": "a calculated one from the Materials Project"}, "ground_state": {"method": "r²SCAN", "program": "dft", "energy_above_hull_meV_per_atom": 0, "magnetic_order": "none"}, "notes_on_the_results": {"notes": ["The interpolation misses further points by about 22 meV, which is more than our check allows. So the figures are only a guide, and aren't counted as this crystal's values.", "The bands are r²SCAN's, corrected by a fit to HSE06's own levels at 48 k-points. Near the edges the fit misses a point that is left out of it by about 13 meV, on average.", "The bands have an overlap of 1.60 eV, against an overlap of 1.45 eV in r²SCAN with spin–orbit coupling. A narrow gap or an overlap can change much with the method, and these results with it.", "Within 0.3 eV of their top, the valence bands have maxima at Γ (one valley), at Γ (one valley, 0.17 eV lower) and at a point near k = (0.19, 0.11, 0) (8 valleys, 0.29 eV lower). Here k is in the reciprocal axes of the conventional cell. Valleys with a barrier of under 15 meV between them count as one.", "BoltzTraP2 interpolated the bands from 645 k-points that symmetry leaves distinct, and misses further points in and around the overlap by about 22 meV.", "If the real crystal has a gap, even HSE06 may leave it too narrow or closed, since the structure was relaxed without one, which can move the bonds that set it.", "The undoped crystal's own electrons and holes change the coefficient by 10 μV/K or more up to 10²¹ per cm³ at 300 K, up to 10²¹ at 600 K and up to 10²¹ at 900 K, and the second set's often at heavier doping and lower temperature too. Those values, of which some even have their sign reversed, hang on the overlap, and on giving electrons and holes the same relaxation time.", "The undoped values hang on the overlap, and the coefficient above all on the assumption that electrons and holes have the same relaxation time.", "No doping that was calculated gives the coefficient the carriers' own sign, so they have no power factor."]}, "run_times": {"this_property": ["r²SCAN+SOC single point with band energies, 13 runs (14 atoms, 192 k-points): from 17 s (bands at 4 k-points) to 63 s (bands at 86 k-points) on 16 vCPUs (AMD EPYC), summing to 8.4 min.", "Gaussian-process model of a hybrid's correction to the bands, 4 runs: 1 s each on 4 vCPUs (Intel Xeon), summing to 4 s.", "HSE06+SOC single point with band energies, 6 runs (14 atoms, 3×3×3 k-mesh, light settings): from 4.0 min (bands at 6 k-points) to 11 min (bands at 9 k-points) on 32 vCPUs (AMD EPYC), summing to 37 min.", "BoltzTraP2, band interpolation and Boltzmann transport (14 atoms, 18 bands, 645 irreducible k-points): 13 s on 4 vCPUs (Intel Xeon).", "BoltzTraP2, band interpolation and search for valleys (14 atoms, 18 bands, 645 irreducible k-points): 9 s on 4 vCPUs (Intel Xeon).", "Together these used 22 vCPU-hours."]}}